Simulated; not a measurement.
{"formula": "YBiO4", "space_group": "P2/c", "property": "point defect", "of": {"defect": "Y on Bi's site"}, "method": {"name": "r²SCAN supercell at one k-point, searched from several starting structures in PBEsol, corrected for its size, and set against HSE06's band edges", "program": "VASP 6.6.1, with our DFT code for the band edges and the permittivity, and pydefect 0.10.1 for the correction"}, "notes": ["Charges from +2 to −2 were calculated, in a supercell of 72 atoms whose images lie 9.6 Å apart. There, at one mean-value k-point, away from Γ, VASP relaxed 17 defect structures with PBEsol, and then, with r²SCAN, the best at each charge that the defect held. A relaxation stops, often at its first step in the second functional, once it is predicted to gain under 4 meV more in the first or 8 meV in the second, and that gain is counted. One that runs out of steps may have up to 50 meV left. The size correction (after Kumagai and Oba) uses a static permittivity of 18 to 32 by axis.", "The remaining notes are on the crystal's structure and ground state.", "The gap in r²SCAN is typically 20 to 30% too narrow, by our tests."], "caution": "Some of these results are doubtful; see the notes after them.", "values": {"host_band_gap_eV": 2.16, "stable_charges": [0, -2], "further_charges_may_be_stable": true, "transition_levels": [{"charges": "0/-2", "above_valence_band_eV": 1.23, "below_conduction_band_eV": 0.93}], "formation_energy_with_fermi_level_at_valence_band_top_eV": {"0": 2.21, "-1": 3.56, "-2": 4.68}, "formation_energy_with_fermi_level_in_mid_gap_eV": null, "growth_for_these_energies": {"chemical_potentials_from_elements_at_0_K_eV": {"Y": -9.66, "Bi": -3.06}, "in_equilibrium_with": ["solid Y₃BiO₇ (structure by analogy)", "solid Bi₄O₇ from the Materials Project"]}}, "structure": {"cell": {"a": 5.251, "b": 5.509, "c": 5.469, "beta": 94.39}, "sites": [["Y", "2e", 0, 0.2341, 0.25], ["Bi", "2f", 0.5, 0.7147, 0.25], ["O", "4g", 0.2442, 0.0593, 0.5709], ["O", "4g", 0.2529, 0.4508, 0.9779]], "relaxed_in": "r²SCAN", "starting_structure": "a calculated one, made by putting other elements into a structure from the Materials Project or the Crystallography Open Database and relaxing it with the learned potential PET-OMat"}, "ground_state": {"method": "r²SCAN", "program": "our DFT code", "energy_above_hull_meV_per_atom": 0, "magnetic_order": "none"}, "notes_on_the_results": {"notes": ["Aligned by the mean electrostatic potential, HSE06's valence-band top lies 0.81 eV below r²SCAN's, and its conduction-band bottom 0.22 eV above r²SCAN's, whose gap is 1.12 eV with the supercell's settings. These values leave out spin–orbit coupling, which widens the ground state's gap by 0.03 eV. Unless it is said below, a deep level stays put while those edges move, so its depth changes by that edge's shift.", "The level (0/−2) takes more than one electron at once (negative U), and there the charge −1 lies 0.11 eV higher.", "At a charge of −2, it has 6 O at 2.17 to 2.51 Å, where Bi had 6 O at 2.03 to 2.39 Å. At a charge of 0, it has 5 O at 2.09 to 2.31 Å, where Bi had 6 O at 2.03 to 2.39 Å (of which 1 O is now 2.89 Å away), and lies 0.3 Å off the site, and one O atom has moved 1.3 Å off its site, and two O have formed a bond of 1.46 Å. At a charge of +1, with one unpaired electron and 84% of the atoms' spin on two O, it has 7 O at 2.15 to 2.59 Å, where Bi had 6 O at 2.03 to 2.39 Å (of which 1 O is now 2.94 Å away), and lies 0.3 Å off the site, and one O atom has moved 1.3 Å off its site, and two O have formed a bond of 1.46 Å.", "At a charge of +2 it or the atoms near it can rearrange, but the best such structure that was found misses being stable by 0.09 eV where it comes nearest: it has 6 O at 2.10 to 2.40 Å, where Bi had 6 O at 2.03 to 2.39 Å, and lies 0.3 Å off the site, and 2 O atoms have moved 0.7 Å off their sites, and two O have formed a bond of 1.43 Å.", "By these energies the crystal can't form from O₂ at 1000 K and 1 bar (−1.10 eV for O), so the growth that needs the least of that gas is taken, whether or not it is the best.", "The following capture's numbers are only for information, and aren't settled, since its level may in truth be shallow. At a charge of −2 the defect can capture a hole from the valence-band top, which frees 1.12 eV. The atoms then move, by 3.6 amu^½ Å in mass-weighted distance, and give 0.35 eV to phonons, so the emission peaks at 0.77 eV. Of that relaxation, 0.15 eV is the correction for the cell's size, mostly for the ions' polarisation beyond it. The motion and its forces are only those within the cell. By the forces that set off that motion, the phonons' mean energy is 23 meV, and so the Huang–Rhys factor is 16. That makes the band 0.21 eV wide at half its height in the cold, and 0.33 eV at 300 K. The two states' parabolas cross 0.42 eV up, which is the classical barrier to capture without light. Any error in HSE06's gap passes into these energies. This capture is at the level (−1/−2), 1.12 eV above the valence-band top and 1.04 eV below the conduction-band bottom. That isn't among the levels above, since the state at a charge of −1 misses being stable by 0.11 eV where it comes nearest. In that state, with one unpaired electron and 56% of the atoms' spin on two O, it has 6 O at 2.16 to 2.49 Å, where Bi had 6 O at 2.03 to 2.39 Å.", "At a charge of +1, but for the move of the valence-band top to HSE06's, holes are bound hardly more deeply than in the perfect crystal, if at all, and may lie on the host. So that charge isn't counted. Whether a charge more positive than 0 is stable isn't known, since that turns on an energy that this method can't give.", "These numbers aren't settled, and are only for information. With the Fermi level at the valence-band top, the formation energy came out at 1.13 eV at a charge of +2 and 1.03 eV at +1. Counted from the valence-band top, the runs put the level (+1/0) at 1.18 eV. In mid-gap the formation energy came out at 2.11 eV.", "This Y has no valence electron left to give once the defect's charge is −2, so at 0 the further holes are on the host's atoms. Only the nearest neighbours are listed, so longer bonds may be left out. Where Y has a partly filled d shell, its levels are less sure, since r²SCAN misplaces such a shell."], "on_the_method": {"known_error": "This sort of defect wasn't checked systematically, but donors' levels deeper than 0.1 eV were 0.4 eV from measured ones on average, and anion vacancies' 0.6 eV; formation energies were 0.5 eV off for Schottky and Frenkel pairs, nearly all in halides, and a like calculation of neutral oxygen vacancies was 0.8 eV off."}}, "run_times": {"this_property": ["Our DFT code, r²SCAN single point (12 atoms, 60 k-points): 5 s on 4 vCPUs (Intel Xeon 6975P-C).", "Our DFT code, HSE06 single point with band energies (12 atoms, 90 k-points, bands at 1 k-point): 70 s on 16 vCPUs (AMD EPYC).", "Our DFT code, r²SCAN single point with band energies (12 atoms, 126 k-points, bands at 4 k-points): 10 s on 4 vCPUs (AMD EPYC).", "Our DFT code, r²SCAN DFPT Γ-point phonons, permittivity and Born charges with their ground state (12 atoms, 150 k-points, further k-points of its own for the field's response): 2.1 min on 16 vCPUs (AMD EPYC).", "pydefect, finite-size charge corrections, 20 runs: 2 to 4 s each on 4 vCPUs, summing to 61 s.", "Its runs, timed or not, include those on the perfect crystal, and any on an element, but not those behind its hull of competing phases."]}}